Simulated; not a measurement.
{"formula": "Ag2TiI6O18", "space_group": "R-3", "property": "elastic stiffness", "method": {"name": "r²SCAN, from the stresses under strains of about 1% with the atoms relaxed, at 0 K", "program": "dft", "known_error": "In our tests of r²SCAN on semiconductors and insulators without moments, the bulk modulus was typically 6% from the measured one (167 crystals), and the shear modulus 4%, mostly too high (57)."}, "notes": ["The constants are the independent ones, in Voigt's notation, with x along a and y in the plane of a and b.", "The first three moduli are a polycrystal's, as Hill's means of Reuss's and Voigt's bounds, and they give the sound speeds and the Debye temperature. The hydrostatic bulk modulus is a single crystal's, in the limit of zero pressure. The minimum conductivity is Cahill's estimate of what vibrations alone would carry in the same solid fully disordered, at high temperature, and isn't the crystal's.", "An elastically stable crystal can still have unstable vibrations.", "The values leave out spin–orbit coupling.", "The remaining notes are on the crystal's structure and ground state.", "r²SCAN puts Cu's and Ag's filled d levels too high, so such a compound's gap is typically 0.8 to 1.5 eV too narrow, and can close.", "With spin–orbit coupling a gap in r²SCAN is usually too narrow, so it needn't be nearer the real one than the gap without."], "caution": "Some of these results are doubtful; see the notes after them.", "structure": {"cell": {"a": 10.895, "c": 11.394}, "sites": [["Ag", "6c", 0, 0, 0.3159], ["Ti", "3a", 0, 0, 0], ["I", "18f", 0.005, 0.397, 0.7735], ["O", "18f", 0.0721, 0.5767, 0.3585], ["O", "18f", 0.0773, 0.5518, 0.112], ["O", "18f", 0.0818, 0.1675, 0.101]], "relaxed_in": "r²SCAN", "starting_structure": "a measured one from the Crystallography Open Database"}, "values": {"bulk_modulus_GPa": 36.0, "shear_modulus_GPa": 16.6, "young_modulus_GPa": 43.1, "poisson_ratio": 0.3, "elastically_stable": true, "elastic_constants_GPa": {"C11": 71.2, "C12": 37.1, "C13": 16.9, "C33": 50.9, "C44": 25.0, "C14": 9.5, "C15": 10.8}, "density_g_per_cm3": 5.58, "hydrostatic_bulk_modulus_GPa": 34.7, "bulk_modulus_bounds_GPa": [34.7, 37.2], "shear_modulus_bounds_GPa": [11.6, 21.6], "universal_anisotropy_index": 4.4, "bulk_over_shear_modulus": 2.17, "young_moduli_along_x_y_z_GPa": [29.7, 29.7, 45.6], "linear_compressibilities_along_x_y_z_per_TPa": [6.88, 6.88, 15.1], "longitudinal_sound_speed_km_per_s": 3.22, "transverse_sound_speed_km_per_s": 1.72, "mean_sound_speed_km_per_s": 1.92, "debye_temperature_K": 235, "minimum_lattice_thermal_conductivity_W_per_m_K": 0.63}, "ground_state": {"method": "r²SCAN", "program": "dft", "energy_above_hull_meV_per_atom": 1, "magnetic_order": "none"}, "notes_on_the_results": {"notes": ["The crystal is so anisotropic that its polycrystal's shear modulus, and what follows from that, is only a rough guide."]}, "run_times": {"this_property": ["r²SCAN relaxation in a fixed cell for the elastic constants, 5 runs (27 atoms, 54 k-points): from 15 s (4 steps) to 46 s (7 steps) on 16 vCPUs (AMD EPYC), summing to 3.2 min."]}}